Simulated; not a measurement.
{"formula": "K2TiSe3", "space_group": "C2/c", "property": "Bader charges", "method": {"name": "r²SCAN+rVV10, with Bader's analysis of the density", "program": "our DFT code", "known_error": "In our tests on over 100 crystals, our DFT code's and VASP's mean charges of an element differed by 0.01 e in the median, and by about 0.3 e at most, in perchlorates, where our DFT code's match a calculation with all the electrons."}, "notes": ["A Bader charge is not an oxidation state: in a salt it's usually smaller, and in an alloy it also counts how the atoms share the space.", "Our own script averages the atoms' charges, and gives any maximum of the density on a bond between two like atoms of a non-metal or metalloid to those atoms.", "The remaining notes are on the crystal's structure and ground state.", "The gap in r²SCAN+rVV10 is typically 20 to 30% too narrow, by our tests."], "values": {"mean_charges_e": {"K": 0.82, "Ti": 1.7, "Se": -1.11}, "mean_basin_volumes_Å3": {"K": 22.4, "Ti": 10.5, "Se": 40.1}}, "structure": {"cell": {"a": 11.978, "b": 8.61, "c": 6.844, "beta": 95.26}, "sites": [["K", "8f", 0.1569, 0.1683, 0.2047], ["Ti", "4e", 0, 0.5848, 0.25], ["Se", "4e", 0, 0.8558, 0.25], ["Se", "8f", 0.1422, 0.4754, 0.4994]], "relaxed_in": "r²SCAN+rVV10", "starting_structure": "a calculated one, made by putting other elements into a structure from the Materials Project or the Crystallography Open Database and relaxing it with the learned potential PET-OMat"}, "ground_state": {"method": "r²SCAN+rVV10", "program": "our DFT code", "energy_above_hull_meV_per_atom": 0, "magnetic_order": "none"}, "run_times": {"this_property": ["Our DFT code, r²SCAN+rVV10 single point with Bader charges (12 atoms, 147 k-points): 21 s on 16 vCPUs (Intel Xeon)."]}}